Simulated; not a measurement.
{"formula": "MnNi9Ga2", "space_group": "P4/mmm", "property": "magnetocrystalline anisotropy and orbital moments", "method": {"name": "r²SCAN with spin–orbit coupling, in the projected form, by second variation, summed by tetrahedra", "program": "dft", "known_error": "On 20 ferromagnetic metals in our tests, given their measured structures and orders, it had the measured easy direction for 16 and the anisotropy constant within a factor of two for 10, but another order can reverse its sign. r²SCAN has no unique form for spins that can tilt. On 60 random magnets with small cells, in the DFT code but with smearing, older PAW data and coarser k-meshes, the spin–orbit part in its multicollinear form, which we trust less, differed from the projected form's by a median of 21%, and had the other sign for 6. In the projected form, second variation came within 10% of self-consistent runs for 56 of the 58 of those that had both."}, "notes": ["The anisotropy is for 0 K, and includes the dipolar energy. We haven't tested the orbital moments against measurements.", "An element's sites are numbered as they come in the structure.", "The remaining notes are on the crystal's structure and ground state.", "r²SCAN can give a metal moments that are too large, or that the real one lacks, and can choose the wrong order."], "values": {"anisotropy_constant_MJ_per_m3": -0.11, "anisotropy_energy_meV_per_magnetic_atom": -0.016, "easy_plane_at_right_angles_to": "c", "direction_is_clear_of_the_k_point_error": true, "field_that_turns_it_out_of_the_plane_T": 0.43, "spin_magnetisation_T": 0.65, "orbital_moments_μB": {"spins along c": {"Mn": 0.013, "Ni1": 0.034, "Ni2": 0.02, "Ni3": 0.021, "Ni4": 0.031}, "spins along a": {"Mn": 0.014, "Ni1": 0.034, "Ni2": 0.018, "Ni3": 0.027, "Ni4": 0.028}}}, "structure": {"cell": {"a": 3.548, "c": 10.586}, "sites": [["Mn", "1a", 0, 0, 0], ["Ni", "1c", 0.5, 0.5, 0], ["Ni", "2e", 0, 0.5, 0.5], ["Ni", "2h", 0.5, 0.5, 0.334], ["Ni", "4i", 0, 0.5, 0.1672], ["Ga", "2g", 0, 0, 0.3337]], "relaxed_in": "r²SCAN", "starting_structure": "a calculated one from the Materials Project"}, "ground_state": {"method": "r²SCAN", "program": "dft", "energy_above_hull_meV_per_atom": 6, "magnetic_order": "ferromagnetic"}, "notes_on_the_results": {"notes": ["Spin–orbit coupling is added to the collinear state by second variation. In r²SCAN the spin moments within atomic spheres are Mn 3.54, Ni1 0.68, Ni2 0.35, Ni3 0.44, Ni4 0.57, Ga −0.04 μB. The magnetic atoms are taken to be those of Mn, Ni1 and Ni4.", "The spins lie in the plane at right angles to c. Along c they cost 0.0157 meV per magnetic atom more, so K = −0.113 MJ/m³, to within about 0.019 from the k-points and how they are summed.", "In meV per magnetic atom, the energy along a less that along c is made of +0.0022 from spin–orbit coupling in second variation with smearing, −0.0019 from removing the smearing and −0.0160 from the dipolar fields between the atoms (without a sample's shape). Half the change in each element's spin–orbit energy is Mn +0.0044, Ni −0.0029, Ga +0.0007. That splits what two elements cause together equally between them, and would add up to the first part if second order were exact. The shares leave out what removing the smearing adds, so they are at best a rough guide to which element causes the anisotropy.", "Orbital moments are means over a site's atoms, projected on orthogonalised (Löwdin) atomic orbitals, in second variation, and positive where parallel to the atom's spin.", "As a magnet it has no easy axis, and so no magnetic hardness.", "The dipolar part is summed over the spin density of the run without spin–orbit coupling. It leaves out each atom's field on itself, taking an atom to be all the points that lie nearest to it. With touching spheres as the atoms, it would be −0.0159 meV per magnetic atom, in place of −0.0160.", "In its projected form, r²SCAN sees the spin density only along the direction that is being tested, so a tilt of the spins away from that direction has no exchange field.", "The finest k-mesh has 2,304 points. The directions' energies are summed on it by tetrahedra, which have no smearing but converge more slowly with the k-mesh. The density, the spin and orbital moments and the elements' shares have a Gaussian smearing of 0.1 eV. The PAW data and the cutoff, of 528 eV, are the defaults of the DFT code."]}, "run_times": {"this_property": ["r²SCAN single point (12 atoms, 288 k-points, spin-polarised): 26 s on 4 vCPUs (Intel Xeon).", "NumPy and SciPy, dipolar sum over the spin density: 6 s on 4 vCPUs (Intel Xeon).", "r²SCAN single point with force-theorem magnetic anisotropy, continued from the converged state (12 atoms, 288 k-points, 2,304-point k-mesh for the non-self-consistent bands, spin-polarised): 4.9 min on 4 vCPUs (Intel Xeon).", "Together these used 22 vCPU-minutes."]}}